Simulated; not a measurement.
{"conductor": "TaN (WC type)", "space_group": "P-6m2 (187)", "shape": "a free-standing (0001) film with both faces ending in Ta", "atoms_in_the_bare_cut's_repeat": "Ta8N7", "nominal_thickness_nm_at_r²SCAN's_lattice": 2.16, "series": ["The (0001) films of TaN (WC type) with both faces ending in Ta"], "about": "The ballistic conductance counts the channels that are open along the current, with the atoms at rest. It's the most that this perfect periodic structure could pass, with ideal contacts, and isn't a resistivity: a real line conducts far less once it's longer than a mean free path, and roughness can scatter its surface's states most.", "method": "Plane-wave PAW DFT in VASP, in r²SCAN, PBEsol, RPBE and PBEsol+SOC, at 450 eV, with the datasets N and Ta_pv, about 15 Å of vacuum and no dipole correction. The structure is r²SCAN's, and in PBEsol and RPBE it's scaled evenly to that method's own bulk volume, without being relaxed again. PBEsol+SOC adds spin–orbit coupling to PBEsol's converged potential, without further self-consistency. The self-consistent run, which gives the work function, has a Gaussian smearing of 0.06 eV, and k-points that span 60 Å or more. In its fixed potential we took the bands and their slopes at 154 k-points in r²SCAN. Our own script then continued each level linearly across its cell of that mesh, found the chemical potential at 300 K, and averaged the number of open channels over the electrons' energies. The bulk's values are calculated likewise, along the same direction. The nominal thickness is that of a layer that holds the conductor's atoms at the bulk's mean volume for an atom. The excess energy is at 0 K, over as much of the bulk crystal as its atoms make, with the rest as Ta metal. That is a lower bound, as the conductor may form a richer compound before it can stand beside that element. 1 fΩ m² is 10⁻¹⁵ Ω m², and one quantum is 77.5 µS.", "structure_found_by": "It's a flat cut through the crystal. It keeps r²SCAN's bulk lattice along its plane, in the shortest repeat. PBEsol relaxed all its atoms, both as cut and from a shaken start with no symmetry. The shaken one ended no lower, to within 6 meV, so r²SCAN then relaxed the other. Longer repeats and other packings weren't searched, so it needn't be the lowest form, and a real film might reconstruct or break up. r²SCAN's relaxation has 0.1 eV of smearing, and k-points that span 40 Å or more. With those it also tried a start with parallel moments and one with mixed signs. The cell is 0.016 eV lower with moments, so it was relaxed again with them. r²SCAN's final run at that structure had a largest moment of 0.08 μB and a conductance along [11-20] of 0.321 per fΩ m². It started from the relaxation's moments on the atoms, which needn't restart the relaxation's state. Another start ended 4 meV lower, with a largest moment of 0.21 μB and a conductance along [11-20] of 0.247 per fΩ m². We then relaxed it once more, from that other start, with the final run's settings, and with each stage taking the last one's density. It then lay 4 meV below the first of those two states. The results are all at this last structure, where the other methods start from its moments, and take a start from larger ones only if it ends over 3 meV lower. Another magnetic order may be lower still.", "tests": "Our sums gave free electrons' exact conductance within 1% in one, two and three dimensions, but they can miscount at a node or a small gap, usually upwards, unless the mesh there is very fine. Several metals' bulk conductances are within about 1% of those that a second code, our DFT code, gave by another method, and CoSi's and CuAl2's within 3%. A finer mesh moved most tested bulks' by at most about 1%. In seven films, of Cu, Ru, Mo, NiAl, MoP, CoSi and NbAs, a cutoff of 600 eV, 5 Å more vacuum, denser k-points or a finer mesh for the bands moved r²SCAN's conductance by at most 1.1%, its excess energy by 0.4% and its work function by 0.03 eV (0.7%). ", "lab_check": "The conductance hasn't been checked against measurements. The work functions missed our check, on 24 clean faces of ten elements, in films of 1.5 nm or more, against Derry, Kern and Worth's recommended values (as arXiv:1902.07811 quotes them). On average r²SCAN's were 0.28 eV (5.9%) off, PBEsol's 0.20 eV (4.2%) and RPBE's 0.41 eV (8.7%), mostly too low, where our mark was 5%. Their changes between faces were 38 to 43% off, against a mark of 35%, though about 89% had the right sign.", "doubts": ["Some of these results are doubtful; see the notes after them."], "results": {"r²SCAN": {"ballistic_conductance_along": {"[11-20]": {"in_quanta_of_2e2_over_h_per_nm_of_width": 6.89, "per_area_of_the_cross_section_per_fOhm_m2": 0.247, "the_bulk's_per_fOhm_m2": 0.0358, "over_the_bulk's": 6.9, "quanta_with_the_chemical_potential_shifted_by_eV": {"-0.2": 10.4, "-0.1": 8.58, "+0.1": 5.97, "+0.2": 5.37}, "percent_in_the_up_spin": 19, "conductivity_over_the_bulk's_if_all_states_had_one_lifetime": 6.84}, "[1-100]": {"in_quanta_of_2e2_over_h_per_nm_of_width": 6.72, "per_area_of_the_cross_section_per_fOhm_m2": 0.24, "the_bulk's_per_fOhm_m2": 0.0358, "over_the_bulk's": 6.72, "quanta_with_the_chemical_potential_shifted_by_eV": {"-0.2": 10.4, "-0.1": 8.49, "+0.1": 5.89, "+0.2": 5.32}, "percent_in_the_up_spin": 20, "conductivity_over_the_bulk's_if_all_states_had_one_lifetime": 6.84}}, "density_of_states_at_the_chemical_potential_per_eV_and_atom_of_the_conductor": 0.175, "the_bulk's_density_of_states": 0.0277, "work_function_eV": 5.14, "excess_energy_eV_per_atom": 0.208, "excess_energy_per_nominal_surface_J_m2": 3.34, "moments_in_the_atoms'_spheres_muB": {"least": 0.0, "most": 0.21, "sum": 0.44}}, "PBEsol": {"lengths_scaled_by": 0.9952, "ballistic_conductance_along": {"[11-20]": {"in_quanta_of_2e2_over_h_per_nm_of_width": 9.06, "per_area_of_the_cross_section_per_fOhm_m2": 0.326, "the_bulk's_per_fOhm_m2": 0.0464, "over_the_bulk's": 7.02, "quanta_with_the_chemical_potential_shifted_by_eV": {"-0.2": 11.2, "-0.1": 10.7, "+0.1": 7.57, "+0.2": 6.32}, "conductivity_over_the_bulk's_if_all_states_had_one_lifetime": 6.45}, "[1-100]": {"in_quanta_of_2e2_over_h_per_nm_of_width": 9.02, "per_area_of_the_cross_section_per_fOhm_m2": 0.324, "the_bulk's_per_fOhm_m2": 0.0464, "over_the_bulk's": 6.99, "quanta_with_the_chemical_potential_shifted_by_eV": {"-0.2": 11.1, "-0.1": 10.5, "+0.1": 7.59, "+0.2": 6.33}, "conductivity_over_the_bulk's_if_all_states_had_one_lifetime": 6.45}}, "density_of_states_at_the_chemical_potential_per_eV_and_atom_of_the_conductor": 0.208, "the_bulk's_density_of_states": 0.0345, "work_function_eV": 5.17, "excess_energy_eV_per_atom": 0.21, "excess_energy_per_nominal_surface_J_m2": 3.41, "moments_in_the_atoms'_spheres_muB": "none"}, "RPBE": {"lengths_scaled_by": 1.0087, "ballistic_conductance_along": {"[11-20]": {"in_quanta_of_2e2_over_h_per_nm_of_width": 9.14, "per_area_of_the_cross_section_per_fOhm_m2": 0.324, "the_bulk's_per_fOhm_m2": 0.0413, "over_the_bulk's": 7.85, "quanta_with_the_chemical_potential_shifted_by_eV": {"-0.2": 11.9, "-0.1": 11.0, "+0.1": 7.39, "+0.2": 5.77}, "conductivity_over_the_bulk's_if_all_states_had_one_lifetime": 6.82}, "[1-100]": {"in_quanta_of_2e2_over_h_per_nm_of_width": 9.11, "per_area_of_the_cross_section_per_fOhm_m2": 0.323, "the_bulk's_per_fOhm_m2": 0.0413, "over_the_bulk's": 7.82, "quanta_with_the_chemical_potential_shifted_by_eV": {"-0.2": 11.8, "-0.1": 10.9, "+0.1": 7.41, "+0.2": 5.79}, "conductivity_over_the_bulk's_if_all_states_had_one_lifetime": 6.82}}, "density_of_states_at_the_chemical_potential_per_eV_and_atom_of_the_conductor": 0.24, "the_bulk's_density_of_states": 0.034, "work_function_eV": 4.95, "excess_energy_eV_per_atom": 0.187, "excess_energy_per_nominal_surface_J_m2": 2.96, "moments_in_the_atoms'_spheres_muB": "none"}, "PBEsol+SOC": {"lengths_scaled_by": 0.9952, "ballistic_conductance_along": {"[11-20]": {"in_quanta_of_2e2_over_h_per_nm_of_width": 8.45, "per_area_of_the_cross_section_per_fOhm_m2": 0.304, "the_bulk's_per_fOhm_m2": 0.019, "over_the_bulk's": 16.0, "quanta_with_the_chemical_potential_shifted_by_eV": {"-0.2": 10.6, "-0.1": 9.64, "+0.1": 6.88, "+0.2": 5.7}, "conductivity_over_the_bulk's_if_all_states_had_one_lifetime": 15.3}, "[1-100]": {"in_quanta_of_2e2_over_h_per_nm_of_width": 8.37, "per_area_of_the_cross_section_per_fOhm_m2": 0.301, "the_bulk's_per_fOhm_m2": 0.019, "over_the_bulk's": 15.9, "quanta_with_the_chemical_potential_shifted_by_eV": {"-0.2": 10.5, "-0.1": 9.52, "+0.1": 6.84, "+0.2": 5.69}, "conductivity_over_the_bulk's_if_all_states_had_one_lifetime": 15.3}}, "density_of_states_at_the_chemical_potential_per_eV_and_atom_of_the_conductor": 0.213, "the_bulk's_density_of_states": 0.0251}}, "agreement_on_the_conductance_per_area": {"[11-20]": {"range_across_methods_as_percent_of_their_mean": 26, "it_is": "above the bulk's in every method"}, "[1-100]": {"range_across_methods_as_percent_of_their_mean": 28, "it_is": "above the bulk's in every method"}}, "inside_the_film": {"about": "In r²SCAN. The shares of the conductance along [11-20] weigh each state by its projections on the atoms' spheres, which favour d orbitals.", "layers": 15, "spacings_of_the_top_layers_in_the_bulk_and_here_A": [[1.443, 1.47], [1.443, 1.416], [1.443, 1.452]], "percent_of_the_conductance_by_layer_from_the_top": [["Ta", 40.0], ["N", 1.3], ["Ta", 4.0], ["N", 0.2], ["Ta", 2.3], ["N", 0.3], ["Ta", 1.8], ["N", 0.1], ["Ta", 1.8], ["N", 0.3], ["Ta", 2.3], ["N", 0.2], ["Ta", 4.0], ["N", 1.3], ["Ta", 40.0]]}, "structure_in_r²SCAN": {"repeat_A": [[2.9372, 0.0, 0.0], [1.4686, 2.5437, 0.0]], "currents'_directions": {"[11-20]": [1.0, 0.0, 0.0], "[1-100]": [0.0, -1.0, 0.0]}, "atoms_A": [["Ta", 0.0, 0.0, 7.485], ["N", 2.937, 1.696, 8.955], ["Ta", 0.0, 0.0, 10.37], ["N", 2.937, 1.696, 11.822], ["Ta", 0.0, 0.0, 13.266], ["N", 2.937, 1.696, 14.712], ["Ta", 0.0, 0.0, 16.155], ["N", 2.937, 1.696, 17.6], ["Ta", 0.0, 0.0, 19.045], ["N", 2.937, 1.696, 20.488], ["Ta", 0.0, 0.0, 21.934], ["N", 2.937, 1.696, 23.378], ["Ta", 0.0, 0.0, 24.83], ["N", 2.937, 1.696, 26.245], ["Ta", 0.0, 0.0, 27.715]], "their_moments_muB": [0.21, 0.01, 0.0, 0.0, 0.0, 0.0, 0.0, 0.0, 0.0, 0.0, 0.0, 0.0, 0.0, 0.01, 0.21]}, "notes_on_the_results": {"doubts": ["It has moments in r²SCAN, unlike the bulk in these runs. r²SCAN tends to overestimate a metal's moments, so they may be too large or spurious.", "The methods differ by over half on the largest moment, which is part of their spread.", "In r²SCAN two starts ended in different states of the spins, and this is the lowest that we found."]}, "run_times": ["r²SCAN relaxation of a bulk crystal, in VASP, 4 runs (1 to 2 atoms): 11 to 44 s each on 16 vCPUs (AMD EPYC, Intel Xeon).", "r²SCAN bands of a bulk crystal, in VASP (2 atoms): 494 s on 16 vCPUs (AMD EPYC).", "PBEsol relaxation of a bulk crystal, in VASP, 4 runs (1 to 2 atoms): 5 to 15 s each on 16 vCPUs (AMD EPYC, Intel Xeon).", "PBEsol bands of a bulk crystal, in VASP (2 atoms): 133 s on 16 vCPUs (Intel Xeon).", "RPBE relaxation of a bulk crystal, in VASP, 4 runs (1 to 2 atoms): 8 to 30 s each on 16 vCPUs (AMD EPYC).", "RPBE bands of a bulk crystal, in VASP (2 atoms): 160 s on 16 vCPUs (AMD EPYC).", "PBEsol bands with spin–orbit coupling of a bulk crystal, in VASP (2 atoms): 772 s on 16 vCPUs (AMD EPYC).", "PBEsol relaxation of a film, in VASP, 2 runs (15 atoms): 211 to 773 s each on 16 vCPUs (AMD EPYC, Intel Xeon).", "r²SCAN relaxation of a film, in VASP, 2 runs (15 atoms): 545 to 898 s each on 16 vCPUs (AMD EPYC, Intel Xeon).", "r²SCAN single point of a film, in VASP, 3 runs (15 atoms): 566 to 1,234 s each on 16 vCPUs (AMD EPYC, Intel Xeon).", "r²SCAN bands of a film, in VASP, 2 runs (15 atoms): 2,559 to 2,847 s each on 16 vCPUs (AMD EPYC, Intel Xeon).", "r²SCAN single point of a bulk crystal, in VASP, 2 runs (1 to 2 atoms): 32 to 65 s each on 16 vCPUs (Intel Xeon).", "PBEsol bands of a film, in VASP, 2 runs (15 atoms): 2,736 to 3,469 s each on 16 vCPUs (AMD EPYC, Intel Xeon).", "PBEsol single point of a film, in VASP, 2 runs (15 atoms): 373 to 516 s each on 16 vCPUs (AMD EPYC).", "PBEsol single point of a bulk crystal, in VASP, 2 runs (1 to 2 atoms): 11 to 13 s each on 16 vCPUs (AMD EPYC).", "RPBE bands of a film, in VASP, 2 runs (15 atoms): 868 to 4,267 s each on 16 vCPUs (AMD EPYC).", "RPBE single point of a film, in VASP, 2 runs (15 atoms): 323 to 336 s each on 16 vCPUs (Intel Xeon).", "RPBE single point of a bulk crystal, in VASP, 2 runs (1 to 2 atoms): 8 to 24 s each on 16 vCPUs (AMD EPYC).", "PBEsol bands with spin–orbit coupling of a film, in VASP, 2 runs (15 atoms): 1,554 to 2,237 s each on 16 vCPUs (AMD EPYC, Intel Xeon).", "r²SCAN relaxation and then bands of a film, in VASP (15 atoms): 4,087 s on 16 vCPUs (AMD EPYC)."]}